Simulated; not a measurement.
{"formula": "V25O32", "space_group": "P1", "property": "electric field gradients and quadrupole couplings", "method": {"name": "r²SCAN+U (U = 1 eV on V)", "program": "dft", "known_error": "In our tests on 74 crystals, none a known magnet or with a U, 83 quadrupole couplings lay typically 10% from the measured ones, but small ones can be far off, and in four salts with nearly degenerate d orbitals Fe's Mössbauer splittings were mostly 1.6 to 3 times too large."}, "notes": ["The gradients are for atoms at rest. Vzz is the tensor's principal value of largest size. A coupling is the size of eQVzz/h, for the isotope's tabulated quadrupole moment Q (Stone, IAEA, INDC(NDS)-0833, 2021). A site's number counts its element's sites in the structure's order.", "The gradients are those of the magnetic state, whose order, uneven filling of the orbitals or slight distortion can give a site a gradient or an asymmetry that the structure's symmetry forbids. Where it makes a site's atoms differ, the largest is given. An NQR line leaves out the hyperfine field of that order, which would split it.", "The remaining notes are on the crystal's structure and ground state.", "In our tests on oxides, the gap in r²SCAN with a U missed measured ones by 0.5 eV on average, and was about as often too wide as too narrow.", "r²SCAN+U can choose the wrong magnetic order, or give one to a crystal that really has none.", "With a U, an order of the d orbitals can distort a crystal far more than it really does."], "caution": "Some of these results are doubtful; see the notes after them.", "values": {"sites": {"V1": {"Vzz_1e21_V_per_m2": -3.91, "asymmetry": 0.48, "Vzz_axis": "towards a neighbouring O", "isotope": "51V", "quadrupole_coupling_size_MHz": 4.92, "highest_NQR_line_MHz": 1.03}, "V2": {"Vzz_1e21_V_per_m2": 1.59, "asymmetry": 0.55, "Vzz_axis": "along a", "isotope": "51V", "quadrupole_coupling_size_MHz": 2.0, "highest_NQR_line_MHz": 0.415}, "V3": {"Vzz_1e21_V_per_m2": -2.26, "asymmetry": 0.62, "Vzz_axis": "towards a neighbouring O", "isotope": "51V", "quadrupole_coupling_size_MHz": 2.84, "highest_NQR_line_MHz": 0.584}, "V4": {"Vzz_1e21_V_per_m2": -3.18, "asymmetry": 0.03, "Vzz_axis": "towards a neighbouring O", "isotope": "51V", "quadrupole_coupling_size_MHz": 4.0, "highest_NQR_line_MHz": 0.857}, "V5": {"Vzz_1e21_V_per_m2": 1.13, "asymmetry": 0.58, "Vzz_axis": "at 69° to its shortest bond (to O)", "isotope": "51V", "quadrupole_coupling_size_MHz": 1.42, "highest_NQR_line_MHz": 0.294}, "V6": {"Vzz_1e21_V_per_m2": -1.13, "asymmetry": 0.6, "Vzz_axis": "at 15° to its shortest bond (to O)", "isotope": "51V", "quadrupole_coupling_size_MHz": 1.42, "highest_NQR_line_MHz": 0.294}, "V7": {"Vzz_1e21_V_per_m2": -5.57, "asymmetry": 0.12, "Vzz_axis": "towards a neighbouring O", "isotope": "51V", "quadrupole_coupling_size_MHz": 7.01, "highest_NQR_line_MHz": 1.5}, "V8": {"Vzz_1e21_V_per_m2": -6.76, "asymmetry": 0.24, "Vzz_axis": "towards a neighbouring O", "isotope": "51V", "quadrupole_coupling_size_MHz": 8.5, "highest_NQR_line_MHz": 1.81}, "V9": {"Vzz_1e21_V_per_m2": 1.41, "asymmetry": 0.67, "Vzz_axis": "at 51° to its shortest bond (to O)", "isotope": "51V", "quadrupole_coupling_size_MHz": 1.77, "highest_NQR_line_MHz": 0.362}, "V10": {"Vzz_1e21_V_per_m2": -5.66, "asymmetry": 0.62, "Vzz_axis": "towards a neighbouring O", "isotope": "51V", "quadrupole_coupling_size_MHz": 7.12, "highest_NQR_line_MHz": 1.46}, "V11": {"Vzz_1e21_V_per_m2": -4.28, "asymmetry": 0.79, "Vzz_axis": "towards a neighbouring O", "isotope": "51V", "quadrupole_coupling_size_MHz": 5.38, "highest_NQR_line_MHz": 1.08}, "V12": {"Vzz_1e21_V_per_m2": -4.76, "asymmetry": 0.87, "Vzz_axis": "towards a neighbouring O", "isotope": "51V", "quadrupole_coupling_size_MHz": 5.99, "highest_NQR_line_MHz": 1.18}, "V13": {"Vzz_1e21_V_per_m2": -2.84, "asymmetry": 0.87, "Vzz_axis": "towards a neighbouring O", "isotope": "51V", "quadrupole_coupling_size_MHz": 3.57, "highest_NQR_line_MHz": 0.702}, "V14": {"Vzz_1e21_V_per_m2": -2.3, "asymmetry": 0.35, "Vzz_axis": "along a (towards a neighbouring O)", "isotope": "51V", "quadrupole_coupling_size_MHz": 2.89, "highest_NQR_line_MHz": 0.612}, "V15": {"Vzz_1e21_V_per_m2": -3.59, "asymmetry": 0.41, "Vzz_axis": "towards a neighbouring O", "isotope": "51V", "quadrupole_coupling_size_MHz": 4.51, "highest_NQR_line_MHz": 0.95}, "V16": {"Vzz_1e21_V_per_m2": -6.1, "asymmetry": 0.12, "Vzz_axis": "towards a neighbouring O", "isotope": "51V", "quadrupole_coupling_size_MHz": 7.67, "highest_NQR_line_MHz": 1.64}, "V17": {"Vzz_1e21_V_per_m2": -6.75, "asymmetry": 0.35, "Vzz_axis": "towards a neighbouring O", "isotope": "51V", "quadrupole_coupling_size_MHz": 8.48, "highest_NQR_line_MHz": 1.8}, "V18": {"Vzz_1e21_V_per_m2": -6.57, "asymmetry": 0.24, "Vzz_axis": "towards a neighbouring O", "isotope": "51V", "quadrupole_coupling_size_MHz": 8.26, "highest_NQR_line_MHz": 1.76}, "V19": {"Vzz_1e21_V_per_m2": -2.3, "asymmetry": 0.2, "Vzz_axis": "towards a neighbouring O", "isotope": "51V", "quadrupole_coupling_size_MHz": 2.89, "highest_NQR_line_MHz": 0.617}, "V20": {"Vzz_1e21_V_per_m2": -1.59, "asymmetry": 0.1, "Vzz_axis": "towards a neighbouring O", "isotope": "51V", "quadrupole_coupling_size_MHz": 2.0, "highest_NQR_line_MHz": 0.429}, "V21": {"Vzz_1e21_V_per_m2": -1.89, "asymmetry": 0.44, "Vzz_axis": "towards a neighbouring O", "isotope": "51V", "quadrupole_coupling_size_MHz": 2.38, "highest_NQR_line_MHz": 0.5}, "V22": {"Vzz_1e21_V_per_m2": -5.93, "asymmetry": 0.89, "Vzz_axis": "towards a neighbouring O", "isotope": "51V", "quadrupole_coupling_size_MHz": 7.45, "highest_NQR_line_MHz": 1.46}, "V23": {"Vzz_1e21_V_per_m2": -5.38, "asymmetry": 0.54, "Vzz_axis": "towards a neighbouring O", "isotope": "51V", "quadrupole_coupling_size_MHz": 6.76, "highest_NQR_line_MHz": 1.4}, "V24": {"Vzz_1e21_V_per_m2": -5.78, "asymmetry": 0.48, "Vzz_axis": "towards a neighbouring O", "isotope": "51V", "quadrupole_coupling_size_MHz": 7.27, "highest_NQR_line_MHz": 1.52}, "V25": {"Vzz_1e21_V_per_m2": -5.32, "asymmetry": 0.16, "Vzz_axis": "towards a neighbouring O", "isotope": "51V", "quadrupole_coupling_size_MHz": 6.69, "highest_NQR_line_MHz": 1.43}, "O1": {"Vzz_1e21_V_per_m2": 2.11, "asymmetry": 0.87, "isotope": "17O", "quadrupole_coupling_size_MHz": 1.31, "highest_NQR_line_MHz": 0.353}, "O2": {"Vzz_1e21_V_per_m2": -1.8, "asymmetry": 0.38, "isotope": "17O", "quadrupole_coupling_size_MHz": 1.12, "highest_NQR_line_MHz": 0.326}, "O3": {"Vzz_1e21_V_per_m2": -2.05, "asymmetry": 0.46, "isotope": "17O", "quadrupole_coupling_size_MHz": 1.27, "highest_NQR_line_MHz": 0.366}, "O4": {"Vzz_1e21_V_per_m2": 2.1, "asymmetry": 0.35, "isotope": "17O", "quadrupole_coupling_size_MHz": 1.3, "highest_NQR_line_MHz": 0.381}, "O5": {"Vzz_1e21_V_per_m2": 1.99, "asymmetry": 0.64, "isotope": "17O", "quadrupole_coupling_size_MHz": 1.23, "highest_NQR_line_MHz": 0.346}, "O6": {"Vzz_1e21_V_per_m2": 2.18, "asymmetry": 0.05, "isotope": "17O", "quadrupole_coupling_size_MHz": 1.35, "highest_NQR_line_MHz": 0.405}, "O7": {"Vzz_1e21_V_per_m2": 2.18, "asymmetry": 0.24, "isotope": "17O", "quadrupole_coupling_size_MHz": 1.35, "highest_NQR_line_MHz": 0.401}, "O8": {"Vzz_1e21_V_per_m2": -1.76, "asymmetry": 0.25, "isotope": "17O", "quadrupole_coupling_size_MHz": 1.09, "highest_NQR_line_MHz": 0.323}, "O9": {"Vzz_1e21_V_per_m2": -1.97, "asymmetry": 0.44, "isotope": "17O", "quadrupole_coupling_size_MHz": 1.22, "highest_NQR_line_MHz": 0.354}, "O10": {"Vzz_1e21_V_per_m2": 2.1, "asymmetry": 0.9, "isotope": "17O", "quadrupole_coupling_size_MHz": 1.3, "highest_NQR_line_MHz": 0.35}, "O11": {"Vzz_1e21_V_per_m2": -2.69, "asymmetry": 0.27, "isotope": "17O", "quadrupole_coupling_size_MHz": 1.67, "highest_NQR_line_MHz": 0.493}, "O12": {"Vzz_1e21_V_per_m2": 2.49, "asymmetry": 0.87, "isotope": "17O", "quadrupole_coupling_size_MHz": 1.54, "highest_NQR_line_MHz": 0.416}, "O13": {"Vzz_1e21_V_per_m2": -3.75, "asymmetry": 0.36, "isotope": "17O", "quadrupole_coupling_size_MHz": 2.32, "highest_NQR_line_MHz": 0.68}, "O14": {"Vzz_1e21_V_per_m2": -2.47, "asymmetry": 0.45, "isotope": "17O", "quadrupole_coupling_size_MHz": 1.53, "highest_NQR_line_MHz": 0.443}, "O15": {"Vzz_1e21_V_per_m2": -3.2, "asymmetry": 0.28, "isotope": "17O", "quadrupole_coupling_size_MHz": 1.98, "highest_NQR_line_MHz": 0.586}, "O16": {"Vzz_1e21_V_per_m2": -5.46, "asymmetry": 0.21, "isotope": "17O", "quadrupole_coupling_size_MHz": 3.38, "highest_NQR_line_MHz": 1.01}, "O17": {"Vzz_1e21_V_per_m2": -3.44, "asymmetry": 0.5, "isotope": "17O", "quadrupole_coupling_size_MHz": 2.13, "highest_NQR_line_MHz": 0.612}, "O18": {"Vzz_1e21_V_per_m2": -2.34, "asymmetry": 0.47, "isotope": "17O", "quadrupole_coupling_size_MHz": 1.45, "highest_NQR_line_MHz": 0.418}, "O19": {"Vzz_1e21_V_per_m2": 2.22, "asymmetry": 0.54, "isotope": "17O", "quadrupole_coupling_size_MHz": 1.37, "highest_NQR_line_MHz": 0.392}, "O20": {"Vzz_1e21_V_per_m2": -3.48, "asymmetry": 0.35, "isotope": "17O", "quadrupole_coupling_size_MHz": 2.16, "highest_NQR_line_MHz": 0.632}, "O21": {"Vzz_1e21_V_per_m2": -2.97, "asymmetry": 0.32, "isotope": "17O", "quadrupole_coupling_size_MHz": 1.84, "highest_NQR_line_MHz": 0.541}, "O22": {"Vzz_1e21_V_per_m2": -3.16, "asymmetry": 0.18, "isotope": "17O", "quadrupole_coupling_size_MHz": 1.96, "highest_NQR_line_MHz": 0.583}, "O23": {"Vzz_1e21_V_per_m2": -3.23, "asymmetry": 0.37, "isotope": "17O", "quadrupole_coupling_size_MHz": 2.0, "highest_NQR_line_MHz": 0.584}, "O24": {"Vzz_1e21_V_per_m2": -2.2, "asymmetry": 0.64, "isotope": "17O", "quadrupole_coupling_size_MHz": 1.36, "highest_NQR_line_MHz": 0.382}, "O25": {"Vzz_1e21_V_per_m2": -3.04, "asymmetry": 0.25, "isotope": "17O", "quadrupole_coupling_size_MHz": 1.88, "highest_NQR_line_MHz": 0.557}, "O26": {"Vzz_1e21_V_per_m2": 1.84, "asymmetry": 0.53, "isotope": "17O", "quadrupole_coupling_size_MHz": 1.14, "highest_NQR_line_MHz": 0.326}, "O27": {"Vzz_1e21_V_per_m2": -6.28, "asymmetry": 0.14, "isotope": "17O", "quadrupole_coupling_size_MHz": 3.89, "highest_NQR_line_MHz": 1.16}, "O28": {"Vzz_1e21_V_per_m2": -2.23, "asymmetry": 0.55, "isotope": "17O", "quadrupole_coupling_size_MHz": 1.38, "highest_NQR_line_MHz": 0.393}, "O29": {"Vzz_1e21_V_per_m2": -2.28, "asymmetry": 0.44, "isotope": "17O", "quadrupole_coupling_size_MHz": 1.41, "highest_NQR_line_MHz": 0.409}, "O30": {"Vzz_1e21_V_per_m2": -2.77, "asymmetry": 0.45, "isotope": "17O", "quadrupole_coupling_size_MHz": 1.71, "highest_NQR_line_MHz": 0.496}, "O31": {"Vzz_1e21_V_per_m2": 2.49, "asymmetry": 0.98, "isotope": "17O", "quadrupole_coupling_size_MHz": 1.54, "highest_NQR_line_MHz": 0.41}, "O32": {"Vzz_1e21_V_per_m2": -3.02, "asymmetry": 0.09, "isotope": "17O", "quadrupole_coupling_size_MHz": 1.87, "highest_NQR_line_MHz": 0.559}}}, "structure": {"cell": {"a": 8.397, "b": 9.374, "c": 9.381, "alpha": 79.14, "beta": 63.73, "gamma": 64.07}, "sites": [["V", "1a", 0, 0, 0], ["V", "1a", 0.001, 0.1343, 0.6178], ["V", "1a", 0.1238, 0.2699, 0.9837], ["V", "1a", 0.1274, 0.497, 0.7569], ["V", "1a", 0.1281, 0.0155, 0.2366], ["V", "1a", 0.1296, 0.7562, 0.494], ["V", "1a", 0.2518, 0.2567, 0.2504], ["V", "1a", 0.2598, 0.7614, 0.7369], ["V", "1a", 0.2619, 0.6323, 0.1146], ["V", "1a", 0.3729, 0.2592, 0.4879], ["V", "1a", 0.3744, 0.9939, 0.7383], ["V", "1a", 0.4909, 0.7578, 0.2619], ["V", "1a", 0.5062, 0.2595, 0.7528], ["V", "1a", 0.5072, 0.9938, 0.9899], ["V", "1a", 0.514, 0.497, 0.4852], ["V", "1a", 0.6246, 0.256, 0.9925], ["V", "1a", 0.6283, 0.9874, 0.2632], ["V", "1a", 0.6313, 0.5183, 0.7348], ["V", "1a", 0.739, 0.7656, 0.7573], ["V", "1a", 0.7449, 0.2625, 0.2589], ["V", "1a", 0.7549, 0.5014, 0.9966], ["V", "1a", 0.7653, 0.9909, 0.499], ["V", "1a", 0.8817, 0.5146, 0.26], ["V", "1a", 0.887, 0.7601, 0.994], ["V", "1a", 0.9931, 0.5163, 0.494], ["O", "1a", 0.0013, 0.004, 0.486], ["O", "1a", 0.0115, 0.2673, 0.2262], ["O", "1a", 0.0167, 0.7386, 0.746], ["O", "1a", 0.1238, 0.9988, 0.7514], ["O", "1a", 0.1275, 0.2677, 0.49], ["O", "1a", 0.1311, 0.5027, 0.2531], ["O", "1a", 0.1307, 0.7603, 0.9847], ["O", "1a", 0.2403, 0.028, 0.9853], ["O", "1a", 0.2399, 0.5055, 0.5143], ["O", "1a", 0.256, 0.7666, 0.2474], ["O", "1a", 0.2702, 0.2504, 0.737], ["O", "1a", 0.3816, 0.7365, 0.4929], ["O", "1a", 0.3833, 0.2406, 0.9983], ["O", "1a", 0.3872, 0.0048, 0.2345], ["O", "1a", 0.3883, 0.5101, 0.7267], ["O", "1a", 0.499, 0.7505, 0.7487], ["O", "1a", 0.5115, 0.2355, 0.2443], ["O", "1a", 0.5199, 0.0155, 0.4923], ["O", "1a", 0.5198, 0.4984, 0.9775], ["O", "1a", 0.6137, 0.0086, 0.7457], ["O", "1a", 0.6174, 0.2496, 0.5047], ["O", "1a", 0.6374, 0.7528, 0.005], ["O", "1a", 0.6422, 0.5091, 0.2463], ["O", "1a", 0.7411, 0.7589, 0.238], ["O", "1a", 0.7419, 0.0028, 0.0171], ["O", "1a", 0.7419, 0.2716, 0.7538], ["O", "1a", 0.7524, 0.5016, 0.5016], ["O", "1a", 0.8651, 0.2494, 0.0142], ["O", "1a", 0.8662, 0.0179, 0.2527], ["O", "1a", 0.8703, 0.525, 0.7439], ["O", "1a", 0.8732, 0.7611, 0.5175], ["O", "1a", 0.9953, 0.5151, 0.0046]], "relaxed_in": "r²SCAN+U (U = 1 eV on V)", "starting_structure": "a calculated one from the Materials Project"}, "ground_state": {"method": "r²SCAN+U", "program": "dft", "energy_above_hull_meV_per_atom": 11, "magnetic_order": "antiferromagnetic"}, "notes_on_the_results": {"notes": ["By Löwdin's projections, V17's d orbitals hold 3.33 electrons, and dxy + dx²−y² − (dxz + dyz)/2 − dz² is −0.63, with z along the axis of Vzz; V18's d orbitals hold 3.36 electrons, and dxy + dx²−y² − (dxz + dyz)/2 − dz² is −0.62, with z along the axis of Vzz; V8's d orbitals hold 3.42 electrons, and dxy + dx²−y² − (dxz + dyz)/2 − dz² is −0.44, with z along the axis of Vzz. These counts move charge from anions to cations, so they compare only between sites with like neighbours, and to about 0.03 electron. A positive imbalance makes Vzz more positive, but uneven p orbitals, which aren't counted, often outweigh it.", "Where the asymmetry is near 1, Vzz's sign and axis say little.", "The remaining notes are on the crystal's structure and ground state.", "The crystal's relaxation began in space group C2 with 57 atoms in the primitive cell, and didn't keep that symmetry.", "The electrons with a U may settle in several states, and this is the lowest that a search found in this cell."]}, "run_times": {"this_property": ["r²SCAN+U single point with electric field gradients (114 atoms, 40 k-points, spin-polarised): 14 min on 32 vCPUs (AMD EPYC).", "r²SCAN+U single point (114 atoms, 40 k-points, spin-polarised): 17 min on 32 vCPUs (AMD EPYC).", "Together these used 17 vCPU-hours."]}}